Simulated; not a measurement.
{"formula": "SrLaTa2O3N3", "space_group": "P1", "property": "band gap", "method": {"name": "HSE06, without phonons or spin–orbit coupling, but for the values that name the coupling", "program": "dft", "known_error": "In our tests on 25 oxides of early transition metals to which it gave 2 to 4 eV, HSE06 missed the measured gap, mostly an edge of absorption, by 0.4 eV on average, and was usually too wide."}, "notes": ["The change that spin–orbit coupling makes to the gap is from HSE06 made self-consistent with it.", "Coordinates of k are in the reciprocal axes of the conventional cell."], "structure": {"cell": {"a": 5.646, "b": 5.652, "c": 8.292, "alpha": 89.95, "beta": 89.92, "gamma": 89.09}, "sites": [["Sr", "1a", 0, 0, 0], ["Sr", "1a", 0.5019, 0.5237, 0.4972], ["La", "1a", 0.505, 0.4974, 0.9989], ["La", "1a", 1.0023, 0.0331, 0.5009], ["Ta", "1a", 0.0063, 0.5191, 0.755], ["Ta", "1a", 0.4925, 0, 0.7563], ["Ta", "1a", 0.505, 0.0224, 0.2557], ["Ta", "1a", 0.9945, 0.5061, 0.2555], ["O", "1a", 0.1999, 0.2154, 0.7583], ["O", "1a", 0.214, 0.2238, 0.2126], ["O", "1a", 0.2932, 0.7127, 0.2142], ["O", "1a", 0.7055, 0.2941, 0.7195], ["O", "1a", 0.786, 0.8013, 0.7069], ["O", "1a", 0.7949, 0.8043, 0.2647], ["N", "1a", 0.0307, 0.4905, 0.4858], ["N", "1a", 0.2871, 0.7149, 0.7561], ["N", "1a", 0.4413, 0.0126, 0.4845], ["N", "1a", 0.53, 0.0046, 0.9855], ["N", "1a", 0.7158, 0.2934, 0.2516], ["N", "1a", 0.9438, 0.5239, 0.985]], "relaxed_in": "r²SCAN", "starting_structure": "a calculated one from the Materials Project"}, "values": {"band_gap_eV": 2.06, "gap_type": "direct", "valence_top_at": "Γ", "conduction_bottom_at": "Γ", "least_direct_gap_eV": 2.06, "band_gap_with_spin_orbit_eV": 2.02, "least_direct_gap_with_spin_orbit_eV": 2.02}, "ground_state": {"method": "r²SCAN", "program": "dft", "energy_above_hull_meV_per_atom": 44, "band_gap_eV": 1.42, "band_gap_with_spin_orbit_eV": 1.37, "magnetic_order": "none"}, "notes_on_the_results": {"notes": ["The valence bands are as high at a point near k = (0.13, −0.12, 0.01), to within 0.01 eV."]}, "run_times": {"this_property": ["HSE06 single point with band energies, 2 runs (20 atoms): 34 s (18 k-points, bands at 1 k-point) and 55 s (60 k-points, bands at 6 k-points) on 16 vCPUs.", "HSE06+SOC single point with band energies (20 atoms, 18 k-points, bands at 1 k-point): 5.2 min on 16 vCPUs (Intel Xeon).", "Together these used 1.8 vCPU-hours."]}}